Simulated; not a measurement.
{"material": "PtSn on CdSe(000-1)", "family": "metallic compounds on III–V and II–VI semiconductors", "design": {"semiconductor": "CdSe", "face": "(000-1)", "contact": "PtSn"}, "name": "PtSn on CdSe(000-1)", "semiconductor": "CdSe", "semiconductor_face": "(000-1)", "contact": "PtSn", "contact_structure": "relaxed from COD 1539840", "contact_space_group": "P6_3/mmc", "spin": "none, so any magnetic order is left out", "terminating_element": null, "segregated_element": null, "method": "Periodic cells of alternating semiconductor and contact, each with two interfaces and its own orientation of the contact, which takes the strain. The learned potential PET-MAD chose each cell's endings and arrangement. Our DFT code then relaxed all but the semiconductor's middle in r²SCAN (PAW, 480 eV). A barrier joins r²SCAN's Fermi level to the bulk's HSE06 band edges through the electrostatic potential in that middle, with spin–orbit coupling in the valence edge. It is the named face's, and the interface energy is the mean of that face's and the opposite one's. The interface energy is against the bulk semiconductor and the strained contact, whose strain energy is the learned potential's, at the chemical potentials given, and against the pure element for any added atoms. A relaxation has settled once its forces are under 0.12 eV/Å and the next step promises under 0.03 eV, or once they are under 0.35 eV/Å and two steps have gained under 0.03 eV.", "check_against_measurements": {"summary": "This method failed its comparison with measurements on such contacts. Against 47 published barriers of cleanly laid contacts on III–V crystals, nearly all pure metals and two on an antimony-covered face, it was 0.30 eV off (root mean square), and 0.19 eV too low on average. The difference between two contacts on one crystal was 0.22 eV off, which is worse than the 0.17 eV of predicting none, though the difference between two semiconductors under one metal did beat that. These compounds, the ordered alloys and interface energies are unchecked. So these values are this method's, and aren't known to be a real contact's.", "properties": {}}, "notes": ["with one cell, the barrier is that of the arrangement found, and another search could give a different one", "on this polar face the barrier is rough, as the potential's slope in the semiconductor's middle is followed in a straight line to the face", "every interface is clean and at 0 K; the search lets the outer 3 to 4 Å of each crystal mix, which for a reactive metal can take up most or all of the contact, as that may be only 11 Å thick", "the search is short and can miss the lowest arrangement, and the barriers have no image lowering or band bending", "the k-mesh is shifted to leave out the zone's centre, so states at a band's very edge aren't sampled; a negative barrier means that the Fermi level lies in the band, and its size is rough", "VASP supplied the band edges' small steps from the k-mesh to the true extrema, and the spin–orbit shift", "the search could add or remove outer atoms, so the element that meets the contact needn't be the one that usually ends this face", "the comparison with measurements above has no II–VI crystal; in a separate one, electron barriers on ZnS, ZnTe and CdTe were nearly 0.4 eV too low"], "caution": "Some of these results are doubtful; see the notes after them.", "electron_barrier_eV": -0.1, "hole_barrier_eV": 1.51, "hse06_band_gap_eV": 1.41, "interface_energy_J_per_m2": 0.53, "values_are": "means over the cells", "cells_without_a_result": 0, "barrier_standard_error_eV": 0.14, "barrier_standard_error_is": "from the 0.14 eV by which such a contact's cells usually scatter", "chemical_potentials_against_the_elements_eV": {"Cd": -0.76, "Se": -0.76, "Pt": -0.67, "Sn": -0.67}, "cells": [{"contact_face": "(0001)", "contact_strains_percent": [5.1, 5.1], "area_angstrom2": 49.1, "formula": "Cd24Pt15Se24Sn18", "electron_barrier_eV": -0.1, "hole_barrier_eV": 1.51, "interface_energy_J_per_m2": 0.53, "rough_electron_barrier_at_the_opposite_face_eV": -0.37, "k_mesh": [4, 4, 1], "largest_force_eV_per_angstrom": 0.073, "relaxation_settled": true, "thickest_mixed_layer_angstrom": 0.0, "contact_atoms": 33, "contact_atoms_over_3.6_angstrom_from_the_semiconductors": 24, "structure_from_the_learned_potential": {"lattice_angstrom": [[6.519, 3.764, 0.0], [-6.519, 3.764, 0.0], [-0.015, 2.5, 43.405]], "species": ["Sn", "Sn", "Sn", "Pt", "Pt", "Pt", "Sn", "Sn", "Sn", "Cd", "Cd", "Cd", "Se", "Se", "Se", "Cd", "Cd", "Cd", "Se", "Se", "Se", "Cd", "Cd", "Cd", "Se", "Se", "Se", "Cd", "Cd", "Cd", "Se", "Se", "Se", "Cd", "Cd", "Cd", "Se", "Se", "Se", "Cd", "Cd", "Cd", "Se", "Se", "Se", "Cd", "Cd", "Cd", "Se", "Se", "Se", "Cd", "Cd", "Cd", "Se", "Se", "Se", "Sn", "Sn", "Sn", "Pt", "Pt", "Pt", "Sn", "Sn", "Sn", "Pt", "Pt", "Pt", "Sn", "Sn", "Sn", "Pt", "Pt", "Pt", "Sn", "Sn", "Sn", "Pt", "Pt", "Pt"], "cartesian_positions_angstrom": [[4.354, 2.526, -17.387], [0.007, 2.526, -17.387], [-4.339, 2.526, -17.387], [2.169, 1.262, -15.88], [-2.177, 1.262, -15.88], [-0.004, 5.026, -15.88], [2.171, 3.774, -15.097], [-0.002, 0.01, -15.097], [-2.175, 3.774, -15.097], [2.169, 1.268, -13.022], [-2.177, 1.268, -13.022], [-0.004, 5.032, -13.022], [-0.004, 0.013, -11.962], [2.169, 3.777, -11.962], [-2.177, 3.777, -11.962], [0.001, 0.005, -9.264], [2.174, 3.769, -9.264], [-2.172, 3.769, -9.264], [2.173, 1.26, -8.441], [-2.173, 1.26, -8.441], [-0.0, 5.024, -8.441], [2.173, 1.255, -5.757], [-2.173, 1.255, -5.757], [0.0, 5.018, -5.757], [-2.173, 3.764, -4.877], [0.0, 0.0, -4.877], [2.173, 3.764, -4.877], [-2.173, 3.764, -2.212], [0.0, 0.0, -2.212], [2.173, 3.764, -2.212], [2.173, 1.255, -1.332], [-2.173, 1.255, -1.332], [0.0, 5.018, -1.332], [2.173, 1.255, 1.332], [-2.173, 1.255, 1.332], [0.0, 5.018, 1.332], [-2.173, 3.764, 2.212], [0.0, 0.0, 2.212], [2.173, 3.764, 2.212], [-2.173, 3.764, 4.877], [0.0, 0.0, 4.877], [2.173, 3.764, 4.877], [2.173, 1.255, 5.757], [-2.173, 1.255, 5.757], [0.0, 5.018, 5.757], [2.174, 1.254, 8.401], [-2.173, 1.254, 8.401], [0.0, 5.018, 8.401], [2.173, 3.763, 9.294], [-2.173, 3.763, 9.294], [6.519, 3.763, 9.294], [2.174, 3.763, 11.939], [-2.172, 3.763, 11.939], [6.521, 3.763, 11.939], [0.0, 5.018, 12.835], [2.173, 1.254, 12.835], [4.346, 5.018, 12.835], [0.001, 5.025, 15.603], [2.174, 1.261, 15.603], [-2.172, 1.261, 15.603], [0.0, 0.006, 16.67], [2.173, 3.77, 16.67], [-2.173, 3.77, 16.67], [0.001, 2.516, 18.072], [4.347, 2.516, 18.072], [-4.345, 2.516, 18.072], [-2.179, 3.768, 19.405], [-0.006, 0.004, 19.405], [2.167, 3.768, 19.405], [-2.177, 1.26, 20.739], [-0.004, 5.024, 20.739], [2.169, 1.26, 20.739], [-2.177, 3.769, 22.095], [-0.004, 0.006, 22.095], [2.169, 3.769, 22.095], [-4.349, 2.517, 23.413], [4.344, 2.517, 23.413], [-0.002, 2.517, 23.413], [-2.177, 3.771, 24.783], [-0.004, 0.007, 24.783], [2.169, 3.771, 24.783]]}, "structure_relaxed_in_r2scan": {"lattice_angstrom": [[6.519, 3.764, 0.0], [-6.519, 3.764, 0.0], [-0.002, 2.482, 43.315]], "species": ["Sn", "Sn", "Sn", "Pt", "Pt", "Pt", "Sn", "Sn", "Sn", "Cd", "Cd", "Cd", "Se", "Se", "Se", "Cd", "Cd", "Cd", "Se", "Se", "Se", "Cd", "Cd", "Cd", "Se", "Se", "Se", "Cd", "Cd", "Cd", "Se", "Se", "Se", "Cd", "Cd", "Cd", "Se", "Se", "Se", "Cd", "Cd", "Cd", "Se", "Se", "Se", "Cd", "Cd", "Cd", "Se", "Se", "Se", "Cd", "Cd", "Cd", "Se", "Se", "Se", "Sn", "Sn", "Sn", "Pt", "Pt", "Pt", "Sn", "Sn", "Sn", "Pt", "Pt", "Pt", "Sn", "Sn", "Sn", "Pt", "Pt", "Pt", "Sn", "Sn", "Sn", "Pt", "Pt", "Pt"], "cartesian_positions_angstrom": [[4.346, 2.487, -17.448], [0.0, 2.487, -17.448], [-4.346, 2.487, -17.448], [2.173, 1.25, -15.852], [-2.174, 1.25, -15.852], [-0.0, 5.014, -15.852], [2.173, 3.765, -15.158], [-0.0, 0.002, -15.158], [-2.174, 3.765, -15.158], [2.172, 1.283, -13.033], [-2.174, 1.283, -13.033], [-0.001, 5.047, -13.033], [-0.001, 0.028, -11.953], [2.172, 3.792, -11.953], [-2.174, 3.792, -11.953], [0.0, 0.01, -9.279], [2.173, 3.774, -9.279], [-2.173, 3.774, -9.279], [2.173, 1.265, -8.422], [-2.173, 1.265, -8.422], [0.0, 5.029, -8.422], [2.173, 1.255, -5.757], [-2.173, 1.255, -5.757], [0.0, 5.018, -5.757], [-2.173, 3.764, -4.877], [0.0, 0.0, -4.877], [2.173, 3.764, -4.877], [-2.173, 3.764, -2.212], [0.0, 0.0, -2.212], [2.173, 3.764, -2.212], [2.173, 1.255, -1.332], [-2.173, 1.255, -1.332], [0.0, 5.018, -1.332], [2.173, 1.255, 1.332], [-2.173, 1.255, 1.332], [0.0, 5.018, 1.332], [-2.173, 3.764, 2.212], [0.0, 0.0, 2.212], [2.173, 3.764, 2.212], [-2.173, 3.764, 4.877], [0.0, 0.0, 4.877], [2.173, 3.764, 4.877], [2.173, 1.255, 5.757], [-2.173, 1.255, 5.757], [0.0, 5.018, 5.757], [2.174, 1.258, 8.427], [-2.173, 1.258, 8.427], [0.0, 5.022, 8.427], [2.174, 3.766, 9.308], [-2.173, 3.766, 9.308], [6.52, 3.766, 9.308], [2.174, 3.76, 11.98], [-2.172, 3.76, 11.98], [6.52, 3.76, 11.98], [0.001, 5.015, 12.847], [2.174, 1.251, 12.847], [4.347, 5.015, 12.847], [-0.0, 5.063, 15.612], [2.173, 1.299, 15.612], [-2.174, 1.299, 15.612], [-0.0, 0.032, 16.64], [2.173, 3.796, 16.64], [-2.174, 3.796, 16.64], [-0.001, 2.5, 18.096], [4.345, 2.5, 18.096], [-4.347, 2.5, 18.096], [-2.174, 3.7, 19.374], [-0.001, -0.064, 19.374], [2.172, 3.7, 19.374], [-2.174, 1.2, 20.696], [-0.001, 4.964, 20.696], [2.172, 1.2, 20.696], [-2.174, 3.826, 22.054], [-0.001, 0.062, 22.054], [2.172, 3.826, 22.054], [-4.347, 2.567, 23.311], [4.345, 2.567, 23.311], [-0.001, 2.567, 23.311], [-2.174, 3.747, 24.729], [-0.001, -0.017, 24.729], [2.172, 3.747, 24.729]]}}], "notes_on_the_results": {"notes": ["the chemical potentials given are in the middle of the range that the two crystals allow; the search could add or remove atoms at those, as if from a reservoir, and the interface energy includes what that gained; had the two crystals been their only source, with pure elements left over, the same cells would give about 0.9 J/m², or less if those elements reacted in turn", "at electron barriers under 0.16 eV the Fermi level is inside r²SCAN's own conduction band, whose electrons may hold the barrier up", "the calculated gap is 0.2 to 0.4 eV narrower than the measured one"]}, "run_times": ["structure search with the learned potential PET-MAD (81 atoms): 482 s on 16 vCPUs (AMD EPYC).", "r²SCAN relaxation in our DFT code (81 atoms): 110 s on 16 vCPUs (Intel Xeon).", "r²SCAN single point in our DFT code (81 atoms): 498 s on 16 vCPUs (Intel Xeon)."]}